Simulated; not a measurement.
{"film": "fluorosilicate glass (SiOF) with 7% F", "guest": "Mg", "method": "Plane-wave PAW DFT in our DFT code, at Γ, in fixed periodic cells with one added atom of the guest. Many starts were proposed by a learned potential, and r²SCAN found every structure here, with a cutoff of 330 eV, coarse grids and a held total spin. Energies are single points at those structures, with a free spin and the program's search for lower electronic states, in r²SCAN, r²SCAN+rVV10 and PBEsol at 570 eV, and in HSE06 and DD-PBE0 at 510 eV. (The cutoffs are smooth, and the program's warnings quote their upper ends, 10% higher.) Another method may prefer another site, spin or path than r²SCAN's. DD-PBE0 is PBE0 with 1/ε∞ of exact exchange, here 0.48. A full shell with a wide gap was tested for a magnetic state only in r²SCAN. There is no spin–orbit coupling, and no thermal or zero-point term. A cell's highest filled and lowest empty Kohn–Sham levels are given where they lie at the guest, shifted for its images, which can put them outside the gap.", "cells": "The film is modelled by 5 periodic cells, with no surface, which were chosen from 12 for a low energy and a wide gap. Each was built from chosen groups, with no dangling bond, by Wooten, Winer and Weaire's bond switching on our own rough springs, at a chosen 2.1 g/cm³, so its chemistry is assumed, and a deposited film has more defects. The learned potential PET-MAD-S 1.6 then relaxed each, with or without a brief anneal, and kept whichever of 50 or more local disturbances lowered it, and r²SCAN+rVV10 relaxed it to zero stress. This record uses 3 of them.", "check_against_measurements": "We found no measured energy of solution or charge level to check these against. Ten ions' bonds in silica, two silicate glasses and As₂Se₃ were a mean of 3.7% from those in X-ray absorption, and mostly too long, which missed our mark of 3%. The measured ions have compensating charges nearby, which these lack, and six are in a glass of another composition.", "known_errors": "Cells scatter by a median 0.14 eV, and in 10 trials another seed's first search moved the stablest energy by a mean of 0.15 eV (each about 6% of a typical one), and at worst by 0.65 eV. In cells four times as large, 9 energies at charge +1 moved by a mean of 0.02 eV (about 1%), 16 at +2 by 0.10 eV (2%), and 10 at higher charges by 0.25 eV (5%), and at worst by 0.53 eV. About a tenth of charged sites have a potential that is centred away from the guest, and can be further off. VASP's r²SCAN, at the same structures, differed from 21 energies of solution by a mean of 0.04 eV (1.5%). A search twice as hard found a site over 0.1 eV lower for 16 of 81 charges, and ended that much higher for 3. Real films have rarer and deeper sites, and other defects, than a few small cells do, and their density may differ.", "film_alone": {"atoms_in_a_cell": {"Si": 36, "F": 8, "O": 68}, "density_g_per_cm3": 2.2, "r²SCAN_permittivity_at_Γ_as_a_median_of_three_cells": {"static": 3.58, "optical": 2.07}, "gap_at_Γ_eV": {"r²SCAN": 6.57, "r²SCAN+rVV10": 6.45, "PBEsol": 5.86, "HSE06": 7.68, "DD-PBE0": 10.86}}, "definitions": "An energy of solution is that of moving one atom from its own crystal (hcp Mg, relaxed in each semilocal method on a dense mesh), or from the vacuum, to the lowest site found in a cell. Any electrons go to or from the middle of that method's gap. A real contact sets another Fermi level, and each eV higher adds the charge × 1 eV, so a negative energy needn't mean that the metal dissolves. A charge is the whole cell's, and needn't be the guest's oxidation state. Its images are corrected by Kumagai and Oba's scheme. Charges from 0 to +2 were tried. A learned potential relaxed over 100 starts in a cell, in its voids and its bonds, and at each charge r²SCAN relaxed the lowest few and some others. The guest replaces no atom, so a slow reaction with the film could end lower. A charge has values only if r²SCAN leaves no loose electron, hole or spin in the film in at least half of the cells, though the film's own bonds may take up or give a pair of electrons. A level under 0 or over the gap lies in a band. Two of the film's atoms count as bonded up to 0.33 Å over their covalent radii's sum, unless both are Si, Ge, B or P and they share two or more N, O or C neighbours. A bond is listed as broken or made only if their distance also changes by over 0.5 Å, and a metal's contacts with metals, Si or Ge aren't listed.", "stablest_charge_at_mid-gap": {"r²SCAN": "+2", "r²SCAN+rVV10": "+2", "PBEsol": "+2", "HSE06": "+2", "DD-PBE0": "+2"}, "its_mean_energy_of_solution_eV": {"from_its_crystal": {"r²SCAN": -0.04, "r²SCAN+rVV10": -0.23, "PBEsol": 0.09}, "from_the_free_atom": {"r²SCAN": -1.75, "r²SCAN+rVV10": -2.05, "PBEsol": -1.62, "HSE06": -2.0, "DD-PBE0": -2.87}}, "mean_charge_levels_over_the_valence_edge_eV": {"r²SCAN": {"+2/0": 3.71}, "r²SCAN+rVV10": {"+2/0": 3.69}, "PBEsol": {"+2/0": 3.29}, "HSE06": {"+2/0": 4.59}, "DD-PBE0": {"+2/0": 6.67}}, "methods_agree_on": {"the_stablest_charge": true, "the_sign_from_its_crystal": false, "the_sign_from_the_free_atom": true}, "by_charge": {"0": {"mean_from_its_crystal_eV": {"r²SCAN": 0.81, "r²SCAN+rVV10": 0.7, "PBEsol": 0.81}, "mean_from_the_free_atom_eV": {"r²SCAN": -0.9, "r²SCAN+rVV10": -1.12, "PBEsol": -0.91, "HSE06": -0.5, "DD-PBE0": -0.39}, "r²SCAN_lowest_sites": {"cell 1": {"from_its_crystal_eV": 0.81, "film's_bonds_changed": {"broken": {"Si–O": 1}}, "neighbours_Å": "O 1.83, O 2.00, O 2.00, O 2.08", "guest's_Bader_charge_e": 1.77, "cell's_moment_μB": 0, "highest_filled_level": {"over_the_film's_valence_edge_eV": 2.73, "share_on_the_guest": 0.01}, "atoms_within_3.6_Å_of_the_guest_xyz": "O -1.68 0.72 0.15; O -0.15 -1.72 -1.01; O 1.25 0.27 -1.55; O 1.37 0.34 1.53; Si 0.39 -0.96 -2.63; O -0.95 0.03 -2.82; O -0.83 1.18 2.72; Si 0.71 0.84 3.00; Si -2.58 1.88 -0.38; Si -1.11 -2.96 -0.63; Si 3.02 0.10 1.28; Si 2.74 0.91 -1.60; O -2.21 -2.47 0.45; O 3.40 0.72 -0.14; O -1.08 -1.87 2.73"}, "cell 2": {"from_its_crystal_eV": 0.72, "film's_bonds_changed": {"broken": {"Si–F": 1}, "made": {"Si–F": 1}}, "neighbours_Å": "F 1.87, O 2.07, O 2.17, Si 2.61", "guest's_Bader_charge_e": 1.69, "cell's_moment_μB": 0, "highest_filled_level": {"over_the_film's_valence_edge_eV": 2.06, "share_on_the_guest": 0.24}, "atoms_within_3.6_Å_of_the_guest_xyz": "F 0.46 -1.42 1.11; O -1.71 -0.56 1.02; O 1.14 1.44 1.14; Si 0.84 -0.33 -2.44; Si -1.17 -1.88 1.98; Si 2.55 1.77 0.32; F -0.77 1.34 2.77; O -2.98 1.13 -0.35; Si 0.80 1.51 2.78; Si -3.24 -0.11 0.65; O 3.33 0.35 0.18; O -0.50 -0.87 -3.23; O 2.22 2.37 -1.12; O -1.20 -3.17 1.02"}, "cell 3": {"from_its_crystal_eV": 0.89, "film's_bonds_changed": {"broken": {"Si–O": 1}}, "neighbours_Å": "O 1.84, O 1.98, O 1.99, F 2.06", "guest's_Bader_charge_e": 1.78, "cell's_moment_μB": 0, "highest_filled_level": {"over_the_film's_valence_edge_eV": 2.83, "share_on_the_guest": 0.01}, "atoms_within_3.6_Å_of_the_guest_xyz": "O 0.94 1.26 -0.95; O -0.97 0.11 1.71; O 1.35 -0.56 1.35; F -1.54 -0.91 -1.03; Si 0.40 -0.22 2.85; Si 1.64 2.63 -0.64; Si 2.93 -0.95 1.38; F 0.79 1.36 3.00; Si -2.40 0.61 2.32; O -1.50 2.56 -1.92; O -0.68 0.57 -3.47"}}}, "+1": {"mean_from_its_crystal_eV": {"r²SCAN": 0.56, "r²SCAN+rVV10": 0.38, "PBEsol": 0.74}, "mean_from_the_free_atom_eV": {"r²SCAN": -1.15, "r²SCAN+rVV10": -1.43, "PBEsol": -0.98, "HSE06": -1.05, "DD-PBE0": -1.49}, "r²SCAN_lowest_sites": {"cell 1": {"from_its_crystal_eV": 0.42, "charge_correction_in_that_eV": 0.48, "film's_bonds_changed": "none", "neighbours_Å": "F 2.08, F 2.08, O 2.19", "guest's_Bader_charge_e": 1.11, "cell's_moment_μB": 1.0, "guest's_Hirshfeld_moment_μB": 0.68, "highest_filled_level": {"over_the_film's_valence_edge_eV": 3.13, "share_on_the_guest": 0.67}, "lowest_empty_level": {"over_the_film's_valence_edge_eV": 4.79, "share_on_the_guest": 0.43}, "atoms_within_3.6_Å_of_the_guest_xyz": "F -0.93 1.85 -0.11; F -0.34 -0.54 -1.98; O 2.09 0.50 -0.41; O 1.02 2.05 -2.23; Si 3.23 -0.04 0.73; Si 2.44 1.46 -1.73; O 3.05 -1.63 0.83; Si -0.04 -1.54 -3.24"}, "cell 2": {"from_its_crystal_eV": 0.51, "charge_correction_in_that_eV": 0.47, "film's_bonds_changed": "none", "neighbours_Å": "F 2.08, F 2.10, O 2.24", "guest's_Bader_charge_e": 1.11, "cell's_moment_μB": 1.0, "guest's_Hirshfeld_moment_μB": 0.66, "highest_filled_level": {"over_the_film's_valence_edge_eV": 3.22, "share_on_the_guest": 0.66}, "lowest_empty_level": {"over_the_film's_valence_edge_eV": 4.89, "share_on_the_guest": 0.42}, "atoms_within_3.6_Å_of_the_guest_xyz": "F 0.06 -0.49 2.02; F 1.91 -0.87 0.12; O -1.26 -1.68 -0.77; Si -0.61 -2.27 -2.20; O -2.79 -1.06 1.22; O 0.85 -2.77 -1.76; Si -2.55 -2.22 0.14; O -0.46 -1.05 -3.20; Si 3.53 -0.64 -0.01"}, "cell 3": {"from_its_crystal_eV": 0.76, "charge_correction_in_that_eV": 0.47, "film's_bonds_changed": "none", "neighbours_Å": "O 2.17, O 2.18, F 2.23", "guest's_Bader_charge_e": 1.1, "cell's_moment_μB": 1.0, "guest's_Hirshfeld_moment_μB": 0.67, "highest_filled_level": {"over_the_film's_valence_edge_eV": 2.98, "share_on_the_guest": 0.66}, "lowest_empty_level": {"over_the_film's_valence_edge_eV": 4.72, "share_on_the_guest": 0.44}, "atoms_within_3.6_Å_of_the_guest_xyz": "O 0.34 0.44 -2.09; O 2.06 -0.45 -0.56; F -0.49 -2.04 -0.73; Si 1.81 -0.31 -2.19; F 0.18 -1.25 2.83; O -1.97 0.14 2.81; Si -0.51 1.45 -3.11; Si 3.40 -0.80 0.37; O -1.79 1.99 -2.30; Si -0.08 -3.54 -0.22"}}}, "+2": {"mean_from_its_crystal_eV": {"r²SCAN": -0.04, "r²SCAN+rVV10": -0.23, "PBEsol": 0.09}, "mean_from_the_free_atom_eV": {"r²SCAN": -1.75, "r²SCAN+rVV10": -2.05, "PBEsol": -1.62, "HSE06": -2.0, "DD-PBE0": -2.87}, "r²SCAN_lowest_sites": {"cell 1": {"from_its_crystal_eV": -0.17, "charge_correction_in_that_eV": 1.73, "film's_bonds_changed": "none", "neighbours_Å": "F 1.97, O 2.00, O 2.03, O 2.05", "guest's_Bader_charge_e": 1.8, "cell's_moment_μB": 0, "atoms_within_3.6_Å_of_the_guest_xyz": "F 1.05 0.47 1.59; O -1.38 1.26 -0.70; O -1.04 -1.53 0.83; O 0.98 -1.71 -0.55; Si -0.12 -2.77 0.17; O -1.54 -0.65 -2.41; Si -2.03 0.89 -2.21; Si -2.04 2.44 0.34; Si -2.07 -1.53 2.15; O -0.74 3.17 0.90; Si 2.64 -1.97 -0.82; F -1.31 -0.62 3.19; O -2.77 1.62 1.51"}, "cell 2": {"from_its_crystal_eV": 0.0, "charge_correction_in_that_eV": 1.78, "film's_bonds_changed": "none", "neighbours_Å": "O 2.00, F 2.02, O 2.07, O 2.22, F 2.25", "guest's_Bader_charge_e": 1.81, "cell's_moment_μB": 0, "atoms_within_3.6_Å_of_the_guest_xyz": "O -1.13 -1.47 0.74; F 1.10 -0.95 -1.40; O 1.80 0.69 0.75; O -2.11 0.28 -0.63; F -0.06 0.53 2.18; Si -2.65 -0.97 0.32; Si 1.53 0.76 2.41; Si -0.69 -2.77 1.70; O 0.76 -2.38 2.24; Si 3.27 0.93 -0.04; O -1.52 1.76 -2.61; Si 1.48 -1.19 -3.01; Si -2.82 1.18 -1.86; O 2.91 1.48 -1.50"}, "cell 3": {"from_its_crystal_eV": 0.04, "charge_correction_in_that_eV": 1.75, "film's_bonds_changed": "none", "neighbours_Å": "O 2.03, O 2.06, O 2.14, O 2.19, O 2.20, O 2.31", "guest's_Bader_charge_e": 1.78, "cell's_moment_μB": 0, "atoms_within_3.6_Å_of_the_guest_xyz": "O 1.68 0.81 0.82; O -0.86 -1.32 1.33; O -1.32 1.29 -1.08; O 0.03 -0.43 -2.15; O 1.76 -1.19 -0.56; O -1.52 1.08 1.35; Si 2.85 -0.20 0.18; Si -1.75 -0.26 2.29; Si -0.95 0.81 -2.63; Si 1.44 -1.28 -2.19; Si -2.48 1.55 0.07; Si 1.80 2.02 1.98; Si -1.04 -2.98 1.18; O -1.53 -3.23 -0.32"}}}}, "run_times": ["the guest's starting places, by geometry alone, 3 runs: 14 to 18 s each on 4 vCPUs (AMD EPYC).", "relaxations with a learned potential, and not DFT, 18 runs (113 atoms): 3 to 28 s each on one shared H100.", "relaxations at each charge, in r²SCAN at the searches' cutoff, in our DFT code, 3 runs (113 atoms): 1,445 to 1,644 s each on 8 vCPUs (AMD EPYC).", "single points in r²SCAN, then r²SCAN+rVV10, then PBEsol, with the search for lower states, in our DFT code, 12 runs (112 to 113 atoms): 57 to 230 s each on 8 vCPUs (AMD EPYC, Intel Xeon).", "single points in HSE06, then DD-PBE0, with the search for lower states, in our DFT code, 6 runs (112 to 113 atoms): 13 to 20 s each on one H200.", "single points in HSE06, then DD-PBE0, with the search for lower states, in our DFT code, 6 runs (113 atoms): 122 to 890 s each on 16 vCPUs (AMD EPYC, Intel Xeon).", "relaxations of the film with the guest taken out, in r²SCAN at the searches' cutoff, in our DFT code, 3 runs (112 atoms): 141 to 236 s each on 4 vCPUs (AMD EPYC).", "single points in r²SCAN, with the search for lower states, in our DFT code (112 atoms): 45 s on 8 vCPUs (AMD EPYC).", "the free atom in r²SCAN, in our DFT code (1 atoms): 39 s on 8 vCPUs (AMD EPYC).", "the free atom in r²SCAN+rVV10, in our DFT code (1 atoms): 51 s on 8 vCPUs (AMD EPYC).", "the free atom in PBEsol, in our DFT code (1 atoms): 7 s on 8 vCPUs (AMD EPYC).", "the free atom in HSE06, in our DFT code (1 atoms): 27 s on 8 vCPUs (AMD EPYC).", "the free atom in DD-PBE0, in our DFT code (1 atoms): 27 s on 8 vCPUs (AMD EPYC).", "the guest's own crystal, relaxed in r²SCAN, in our DFT code (2 atoms): 18 s on 8 vCPUs (AMD EPYC).", "the guest's own crystal, relaxed in r²SCAN+rVV10, in our DFT code (2 atoms): 13 s on 8 vCPUs (AMD EPYC).", "the guest's own crystal, relaxed in PBEsol, in our DFT code (2 atoms): 9 s on 8 vCPUs (AMD EPYC)."]}